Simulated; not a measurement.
{"formula": "Li3SbO4", "space_group": "P2/c", "property": "point defect", "of": {"defect": "W on Sb's site"}, "method": {"name": "HSE06 supercell at one k-point, with the atoms held where r²SCAN left them after a search in PBEsol, and corrected for its size", "program": "VASP 6.6.1, with our DFT code for the band gap and the permittivities, and pydefect 0.10.1 for the correction"}, "notes": ["Charges from +1 to −1 were calculated, in a supercell of 96 atoms whose images lie 9.9 Å apart. There, at one mean-value k-point, away from Γ, VASP relaxed eleven defect structures with PBEsol, and then, with r²SCAN, the best at each charge that the defect held. A relaxation stops, often at its first step in the second functional, once it is predicted to gain under 4 meV more in the first or 8 meV in the second, and that gain is counted. One that runs out of steps may have up to 50 meV left. The size correction (after Kumagai and Oba) uses a static permittivity of 11.6 to 14.1 by axis.", "Where W has a partly filled d or f shell, its levels are less sure, since its structures and spins come from semilocal functionals, and a hybrid too can misplace such a shell.", "Each charge's spin was chosen at a k-point that splits degenerate levels, and in PBEsol unless another came close there, so a higher one may be the true one. Only the nearest neighbours are listed, so longer bonds may be left out.", "Spin–orbit coupling is left out, though it is strong in the 5d shell of W, so any level or spin that involves that shell is less sure.", "The remaining notes are on the crystal's structure and ground state.", "The gap in r²SCAN is typically 20 to 30% too narrow, by our tests."], "caution": "Some of these results are doubtful; see the notes after them.", "values": {"host_band_gap_eV": 5.15, "stable_charges": [1, 0, -1], "transition_levels": [{"charges": "+1/0", "above_valence_band_eV": 3.78, "below_conduction_band_eV": 1.36}, {"charges": "0/-1", "above_valence_band_eV": 4.78, "below_conduction_band_eV": 0.36}]}, "structure": {"cell": {"a": 5.113, "b": 6.079, "c": 5.113, "beta": 108.54}, "sites": [["Li", "2e", 0, 0.0709, 0.25], ["Li", "2e", 0, 0.6469, 0.25], ["Li", "2f", 0.5, 0.8891, 0.25], ["Sb", "2f", 0.5, 0.3555, 0.25], ["O", "4g", 0.255, 0.1386, 0.0227], ["O", "4g", 0.2762, 0.3977, 0.5061]], "relaxed_in": "r²SCAN", "starting_structure": "a measured one from the Crystallography Open Database"}, "ground_state": {"method": "r²SCAN", "program": "our DFT code", "energy_above_hull_meV_per_atom": 0, "magnetic_order": "none"}, "notes_on_the_results": {"notes": ["VASP then ran HSE06 on three of the defect's structures and on the perfect cell, with the atoms held. Those are the states that were stable in r²SCAN or might become so, with any other spin that lay lowest in PBEsol but that neither of the two could hold, and the hybrid hasn't tested any other charge. The valence-band top is the perfect cell's highest level, moved by r²SCAN's step from its k-point to the true top, and the gap of 5.1 eV is HSE06's by our DFT code. These values leave out spin–orbit coupling, which hardly changes the ground state's gap.", "As the Fermi level rises through the gap, the defect's charge goes from +1 to 0, then −1. (+1/0) lies 3.78 eV above the valence-band top and 1.36 eV below the conduction-band bottom. (0/−1) lies 4.78 eV above the valence-band top and 0.36 eV below the conduction-band bottom.", "Counting from the valence-band top, the study from r²SCAN's energies, in the same gap, has (+1/0) at 3.94 eV; (0/−1) at 4.60 eV.", "At a charge of +1, it has 6 O at 1.82 to 2.09 Å, where Sb had 6 O at 1.93 to 2.05 Å. At a charge of 0, with one unpaired electron and 77% of the atoms' spin on one W, it has 6 O at 1.83 to 2.09 Å, where Sb had 6 O at 1.93 to 2.05 Å. At a charge of −1, it has 6 O at 1.83 to 2.15 Å, where Sb had 6 O at 1.93 to 2.05 Å.", "In the study in r²SCAN, the last electron at a charge of −1 is bound hardly more deeply, if at all, than one that traps itself in the perfect crystal, which gains 0.50 eV with its self-interaction avoided. So it may belong or pass to the host, and that charge may not be stable. HSE06 often makes so wide a gap too narrow, by a few tenths of an eV or, in the widest, by over 2 eV, so levels may lie further from one edge or both than is given, and one just inside the true gap may be missed."], "on_the_method": {"known_error": "Twenty donors' levels were 0.13 eV from measured ones on average, but the eight deeper than 0.1 eV were 0.3 off and the worst 1.2."}}, "run_times": {"this_property": ["Our DFT code, r²SCAN single point (16 atoms, 60 k-points): 8 s on 4 vCPUs (Intel Xeon 6975P-C).", "Our DFT code, HSE06 single point with band energies (16 atoms, 45 k-points, bands at 2 k-points): 59 s on 16 vCPUs (Intel Xeon).", "Our DFT code, r²SCAN single point with band energies (16 atoms, 126 k-points, bands at 4 k-points): 13 s on 4 vCPUs (Intel Xeon 6975P-C).", "Our DFT code, r²SCAN DFPT Γ-point phonons, permittivity and Born charges with their ground state (16 atoms, 60 k-points, further k-points of its own for the field's response): 26 s on 16 vCPUs (AMD EPYC).", "pydefect, finite-size charge corrections, 12 runs: 2 to 3 s each on 4 vCPUs (AMD EPYC), summing to 30 s.", "Its runs, timed or not, include those on the perfect crystal, and the semilocal search for the defect's structures."]}}